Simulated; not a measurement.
{"formula": "Hg2ZnSe3", "space_group": "Cc", "property": "Bader charges", "method": {"name": "r²SCAN+rVV10, with Bader's analysis of the density", "program": "our DFT code", "known_error": "In our tests on over 100 crystals, our DFT code's and VASP's mean charges of an element differed by 0.01 e in the median, and by about 0.3 e at most, in perchlorates, where our DFT code's match a calculation with all the electrons."}, "notes": ["Sites are numbered by element in the order of the structure's list, and are given only where an element's atoms differ by 0.05 e or more.", "A Bader charge is not an oxidation state: in a salt it's usually smaller, and in an alloy it also counts how the atoms share the space.", "Our own script averages the atoms' charges, and gives any maximum of the density on a bond between two like atoms of a non-metal or metalloid to those atoms.", "Electrons between the atoms, as in an electride, count as an atom's unless the density has a maximum there.", "The values leave out spin–orbit coupling."], "caution": "The crystal's structure or ground state is in some doubt; see the notes after the results.", "structure": {"cell": {"a": 7.29, "b": 12.711, "c": 7.276, "beta": 109.05}, "sites": [["Hg", "4a", 0, 0.0847, 0], ["Hg", "4a", 0.0058, 0.2569, 0.5009], ["Zn", "4a", 0.0007, 0.4203, -0.0008], ["Se", "4a", 0.1147, 0.4287, 0.3566], ["Se", "4a", 0.1213, 0.2623, 0.8863], ["Se", "4a", 0.1468, 0.0852, 0.3861]], "relaxed_in": "r²SCAN+rVV10", "starting_structure": "a calculated one from the Alexandria database"}, "values": {"mean_charges_e": {"Hg": 0.43, "Zn": 0.82, "Se": -0.56}, "charges_of_unlike_sites_e": {"Se1": -0.62, "Se2": -0.54, "Se3": -0.54}, "mean_basin_volumes_Å3": {"Hg": 26.6, "Zn": 14.9, "Se": 30.4}}, "ground_state": {"method": "r²SCAN+rVV10", "program": "our DFT code", "energy_above_hull_meV_per_atom": 23, "magnetic_order": "none"}, "notes_on_the_results": {"notes": ["The remaining notes are on the crystal's structure and ground state.", "The ground state's bands, in r²SCAN+rVV10, touch or overlap only slightly, and that functional can close a real gap."]}, "run_times": {"this_property": ["Our DFT code, r²SCAN+rVV10 single point with Bader charges (12 atoms, 288 k-points): 37 s on 16 vCPUs (AMD EPYC)."]}}